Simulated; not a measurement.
{"formula": "VRh2Pt8", "space_group": "C2/m", "property": "electric field gradients and quadrupole couplings", "method": {"name": "r²SCAN", "program": "dft", "known_error": "These runs use the DFT code's usual PAW data, as the ground state did."}, "notes": ["The gradients are for atoms at rest. Vzz is the tensor's principal value of largest size. A site's number counts its element's sites in the structure's order.", "Spin–orbit coupling is left out, which can move the gradients at and beside Pt. In our tests it moved some heavy elements' by next to nothing, and Bi's in Bi₂Se₃ by over half.", "The gradients are those of the magnetic state, whose order, uneven filling of the orbitals or slight distortion can give a site a gradient or an asymmetry that the structure's symmetry forbids. Where it makes a site's atoms differ, the largest is given.", "The remaining notes are on the crystal's structure and ground state.", "r²SCAN can give a metal moments that are too large, or that the real one lacks, and can choose the wrong order."], "caution": "Some of these results are doubtful; see the notes after them.", "structure": {"cell": {"a": 14.054, "b": 3.889, "c": 6.187, "beta": 105.53}, "sites": [["V", "2a", 0, 0, 0], ["Rh", "4i", 0.276, 0, 0.3715], ["Pt", "4i", 0.0912, 0, 0.4415], ["Pt", "4i", 0.1808, 0, 0.9123], ["Pt", "4i", 0.3666, 0, 0.822], ["Pt", "4i", 0.4543, 0, 0.2683]], "relaxed_in": "r²SCAN", "starting_structure": "a calculated one from the Alexandria database"}, "values": {"sites": {"V": {"Vzz_1e21_V_per_m2": null}, "Rh": {"Vzz_1e21_V_per_m2": 1.49, "asymmetry": 0.11}, "Pt1": {"Vzz_1e21_V_per_m2": 4.73, "asymmetry": 0.01, "Vzz_axis": "at 21° to its shortest bond (to V)"}, "Pt2": {"Vzz_1e21_V_per_m2": 1.58, "asymmetry": 0.94, "Vzz_axis": "along its bonds to Pt and V"}, "Pt3": {"Vzz_1e21_V_per_m2": -5.46, "asymmetry": 0.35, "Vzz_axis": "at 47° to its shortest bond (to Pt)"}, "Pt4": {"Vzz_1e21_V_per_m2": -3.46, "asymmetry": 0.04, "Vzz_axis": "at 35° to its shortest bond (to Pt)"}}}, "ground_state": {"method": "r²SCAN", "program": "dft", "energy_above_hull_meV_per_atom": 21, "magnetic_order": "ferrimagnetic"}, "notes_on_the_results": {"notes": ["In 10²¹ V/m², Vzz comes out as −0.21 (asymmetry 0.22) at V. That isn't given as a value, since it changes much with the k-points.", "By Löwdin's projections in the DFT code, Pt1's d orbitals hold 8.93 electrons, and dxy + dx²−y² − (dxz + dyz)/2 − dz² is +0.03, with z along the axis of Vzz; Pt3's d orbitals hold 8.91 electrons, and dxy + dx²−y² − (dxz + dyz)/2 − dz² is +0.01, with z along the axis of Vzz; Pt4's d orbitals hold 8.91 electrons, and dxy + dx²−y² − (dxz + dyz)/2 − dz² is +0.02, with z along the axis of Vzz. These counts move charge from anions to cations, so they compare only between sites with like neighbours, and to about 0.03 electron. A positive imbalance makes Vzz more positive, but uneven p orbitals, which aren't counted, often outweigh it.", "The gradient at Pt1, Pt2, Pt3 and Pt4 is what is left of large parts that cancel.", "At Rh, a coarser mesh of k-points may change the gradient by up to a quarter, or by 0.04 × 10²¹ V/m² where it is small.", "We haven't compared a gradient at Pt1, Pt2, Pt3 and Pt4 with measurement, so the known error doesn't cover it.", "Where the asymmetry is near 1, Vzz's sign and axis say little."]}, "run_times": {"this_property": ["r²SCAN single point with electric field gradients (11 atoms, 1,280 k-points, spin-polarised): 5.0 min on 16 vCPUs (Intel Xeon).", "r²SCAN single point with electric field gradients on a coarser k-mesh as a check (11 atoms, 600 k-points, spin-polarised): 2.4 min on 16 vCPUs (Intel Xeon).", "r²SCAN single point (11 atoms, 600 k-points, spin-polarised): 92 s on 16 vCPUs (AMD EPYC).", "Together these used 2.4 vCPU-hours."]}}